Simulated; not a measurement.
{"molecule": "TaCl2Br", "what": "How bromodichlorotantalum ionises, takes up an electron and breaks into ions, in the gas", "formula": "BrCl2Ta", "about": "Each species is calculated as one molecule in vacuum, in its lowest form found. Molecules are chosen to fill series, and some have never been made.", "series": ["The ions of MCl2Br, in the gas", "The ions of TaCl2X, in the gas", "The ions of TaClₙBr, in the gas", "The ions of TaCl₃₋ₙBrₙ, in the gas", "The ions of TaCl2Brₙ, in the gas", "Ions by the loss of Cl from MCl2Br, in the gas", "Ions by the loss of Cl from TaCl2X, in the gas", "Ions by the loss of Cl from TaClₙBr, in the gas", "Ions by the loss of Cl from TaCl₃₋ₙBrₙ, in the gas", "Ions by the loss of Cl from TaCl2Brₙ, in the gas", "Ions by the loss of Br from MCl2Br, in the gas", "Ions by the loss of X from TaCl2X, in the gas", "Ions by the loss of Br from TaClₙBr, in the gas", "Ions by the loss of Br from TaCl₃₋ₙBrₙ, in the gas", "Ions by the loss of Br from TaCl2Brₙ, in the gas"], "method": {"program": "PySCF 2.15.1, with density fitting. Our own code converges most of its orbitals, by direct minimisation, moves the atoms, and does some of its sums in a faster order.", "structures": "Relaxed in ωB97X-D3(BJ) and def2-TZVP (def2-SVP on C and H past 12 atoms), with core potentials beyond Kr, and with diffuse s and p functions for an anion. Differences of its forces gave the harmonic vibrations. Hirshfeld's charges and spins rest on spherical, spin-restricted Hartree–Fock atoms in their ground configurations, with fractional fillings.", "search": "A neutral's shapes, conformers and spins were searched with the learned potential OrbMol-v2, and then with DFT. Each ion was relaxed in its likely spins, first in def2-SVP, from the neutral's structure, from forms that the potential proposed and, with up to 8 atoms, from stretched and bent ones. It's the lowest form that any start reached, even if its bonds changed. Other isomers weren't searched for, and may lie lower.", "energies": "Differences of single points on those structures, with all electrons and scalar relativity (X2C), in x2c-TZVPPall with diffuse s, p and d functions (on H, x2c-TZVPall with a diffuse s). Each electronic state is the lowest found in ωB97X-D3(BJ), and the other methods start from it. Open shells are unrestricted, and so is a singlet where that was found to lower it. The main method is ωB97M-V, whose VV10 term is added after convergence, and B2GP-PLYP is a double hybrid. Each species has the spin that is lowest in ωB97M-V, unless all three other functionals put another lower. PBE0, and r²SCAN more so, tend to spread a hole or an extra electron too widely, which makes such ions too stable. An anion counts only if it holds its electron, in ωB97M-V and at its own structure, since the energy of one that doesn't depends on the basis.", "CCSD(T)": "On BHandHLYP's determinant of the same state, in x2c-QZVPPall with diffuse s to f functions (on H, x2c-TZVPPall with diffuse s and p). The empty orbitals are cut to the natural ones with fillings over about 10⁻⁴, and MP2 adds the rest. The valence is correlated, with the outer core of groups 1 to 12 and the filled d shell of groups 13 and 14. It isn't extrapolated to a complete basis.", "shared_terms": "Every method's value includes the same spin–orbit shift, from two-component X2C with Boettger's screening, in a split-valence basis, with 30% exact and 70% non-collinear Slater exchange, whose spin part is scaled where a transition metal's spin would otherwise change. In tests that scaling itself lowered a state by up to 0.14 eV (2% of an ionisation energy), and which states had it isn't recorded. The shift can also miss much of a degenerate level's lowering, which matters most in small radicals of heavy metals. Adiabatic values and thresholds are for 0 K, with the same unscaled zero-point energies. Vertical ones have none. An affinity is positive where the anion lies below the neutral.", "neutrals_whose_search_was_refined_in_PBE0-D3(BJ)_in_dft": ["TaCl2"]}, "checks_against_measurements": ["On 24 measured vertical ionisation energies of transition metals' compounds (d⁰ and d¹⁰ halides and oxides, metallocenes and two carbonyls), ωB97M-V is off by a mean of 0.22 eV (2.3%), which passes the limit of 5% that was set beforehand, as do its trends. It had no case like this one, so this counts as unchecked.", "On 23 measured adiabatic ionisation energies of transition metals' compounds (small oxides, carbonyls, Cp compounds and three monofluorides), ωB97M-V is off by a mean of 0.22 eV (2.9%), which passes the limit of 5% that was set beforehand, as do its trends. It had no case like this one, so this counts as unchecked.", "On 36 measured adiabatic electron affinities of transition metals' compounds (mostly oxides and carbonyls, with only two halides), ωB97M-V is off by a mean of 0.20 eV (9.8%), which passes the limit of 12% that was set beforehand, as do its trends. It had no case like this one, so this counts as unchecked.", "On 14 measured vertical detachment energies (two thirds of them of metal halides' closed-shell anions), ωB97M-V is off by a mean of 0.13 eV (2.7%), but that is too few to judge. It gave no value for 1 more. Its mean signed error is -2.0%, and its largest is 0.22 eV. Its differences between related molecules are 17% off, and 5 of the 5 that are clearly not zero have the right sign. The other methods' mean errors are PBE0-D3(BJ) 11.1% on 14, r²SCAN-D4 15.0% on 14, B2GP-PLYP-D3(BJ) 5.4% on 14, CCSD(T) 1.2% on 14.", "On 16 measured thresholds of dissociative ionisation (of halomethanes, three hydrides and three carbonyls), ωB97M-V is off by a mean of 0.25 eV (2.1%), which passes the limit of 3% that was set beforehand, as do its trends. It had no case like this one, so this counts as unchecked.", "Vertical affinities and the other thresholds have no check of their own."], "check_of_the_search": "120 of these molecules, of up to 25 atoms, were drawn at random and calculated again from other starts, with twice the search. Of 63 main-group ones, 59 kept their ionisation energies and adiabatic affinity within 0.05 eV (about 0.5% of an ionisation energy), and in 1 a value changed by over 0.2 eV or only one search found the ion. Of 57 with a transition metal, 54 kept their ionisation energies and adiabatic affinity within 0.05 eV (about 0.5% of an ionisation energy), and in none a value changed by over 0.2 eV or only one search found the ion.", "check_in_a_second_code": "Psi4 1.11 repeated ωB97M-V's single points for 56 small molecules drawn at random, from its own first guess and with no search for the electronic state. Of 99 adiabatic ionisation energies and affinities, 88 agree within 0.02 eV (about 0.2% of an ionisation energy, or 1% of an affinity), and 9 differ by over 0.1 eV. In 8 of those Psi4's total energies are the higher, as they would be if it stopped in a higher state. The median difference is 0.3 meV. ", "doubts": ["Some of these results are doubtful; see the notes after them."], "ionisation": {"vertical_ionisation_energy": {"eV": {"ωB97M-V": 7.75, "PBE0-D3(BJ)": 7.68, "r²SCAN-D4": 7.56, "B2GP-PLYP-D3(BJ)": 7.53, "CCSD(T)": 7.6}, "agreement": "They agree on its sign, and span 0.22 eV (3% of ωB97M-V's).", "of_which_eV": {"spin–orbit": 0.05}}, "adiabatic_ionisation_energy": {"eV": {"ωB97M-V": 7.46, "PBE0-D3(BJ)": 7.39, "r²SCAN-D4": 7.29, "B2GP-PLYP-D3(BJ)": 7.28, "CCSD(T)": 7.38}, "agreement": "They agree on its sign, and span 0.18 eV (2% of ωB97M-V's).", "of_which_eV": {"zero-point": 0.01, "spin–orbit": 0.05}}, "the_ion's_relaxation_from_the_neutral's_structure_in_ωB97M-V_eV": -0.3, "the_orbital_that_is_emptied_in_ωB97M-V": {"percent_on": {"Ta 5d": 75, "Br 4p": 15, "Cl 3p": 5, "beyond the free atoms' filled and partly filled shells": 5}, "rms_radius_Å": 1.6, "without_that_electron_it_is_a": "doublet"}}, "attachment": {"vertical_electron_affinity": {"eV": {"ωB97M-V": 1.39, "PBE0-D3(BJ)": 1.27, "r²SCAN-D4": 1.29, "B2GP-PLYP-D3(BJ)": 1.34, "CCSD(T)": 1.47}, "agreement": "They agree on its sign, and span 0.20 eV (14% of ωB97M-V's).", "of_which_eV": {"spin–orbit": 0.05}}, "adiabatic_electron_affinity": {"eV": {"ωB97M-V": 1.53, "PBE0-D3(BJ)": 1.54, "r²SCAN-D4": 1.47, "B2GP-PLYP-D3(BJ)": 1.44, "CCSD(T)": 1.53}, "agreement": "They agree on its sign, and span 0.10 eV (7% of ωB97M-V's).", "of_which_eV": {"zero-point": 0.01, "spin–orbit": -0.06}}, "anion's_vertical_detachment_energy": {"eV": {"ωB97M-V": 1.82, "PBE0-D3(BJ)": 1.86, "r²SCAN-D4": 1.79, "B2GP-PLYP-D3(BJ)": 1.74, "CCSD(T)": 1.8}, "agreement": "They agree on its sign, and span 0.12 eV (7% of ωB97M-V's).", "of_which_eV": {"spin–orbit": -0.11}}, "the_ion's_relaxation_from_the_neutral's_structure_in_ωB97M-V_eV": -0.24, "the_extra_electron's_orbital_in_the_relaxed_anion_in_ωB97M-V": {"percent_on": {"Ta 5d": 83, "Cl 3p": 12, "beyond the free atoms' filled and partly filled shells": 5}, "rms_radius_Å": 1.5, "without_that_electron_it_is_a": "triplet"}}, "breaking": {"a_threshold_is": "The least energy that an electron has to bring, for two parts at rest in their lowest forms. An ion can appear later than that, since no barrier or rate of breaking is calculated, and attachment happens only at the molecule's resonances, which aren't calculated either. A negative threshold means that the step gives out energy. To break a bond into neutrals or an ion pair, an electron usually has to excite the molecule first, which can take several eV more than the energy given. Only the breaks that are listed were calculated, and another, such as one within a ligand or the loss of H2 or HX, may need less.", "breaks": [{"parts": [{"species": "TaClBr", "name": "bromochlorotantalum", "spins": {"TaClBr": "quartet", "TaClBr⁺": "triplet", "TaClBr⁻": "triplet"}, "in_ωB97M-V_eV": {"adiabatic ionisation energy": 7.65, "adiabatic electron affinity": 1.73}}, {"species": "Cl", "name": "chlorine atom", "spins": {"Cl": "doublet", "Cl⁺": "triplet", "Cl⁻": "singlet"}, "in_ωB97M-V_eV": {"adiabatic ionisation energy": 12.99, "adiabatic electron affinity": 3.59}}], "thresholds": [{"bond dissociation energy at 0 K": "TaCl2Br → TaClBr + Cl", "eV": {"ωB97M-V": 4.8, "PBE0-D3(BJ)": 4.72, "r²SCAN-D4": 4.81, "B2GP-PLYP-D3(BJ)": 4.76, "CCSD(T)": 4.66}, "agreement": "They agree on its sign, and span 0.15 eV (3% of ωB97M-V's).", "of_which_eV": {"zero-point": -0.04, "spin–orbit": 0.02}}, {"dissociative ionisation": "e⁻ + TaCl2Br → TaClBr⁺ + Cl + 2 e⁻", "eV": {"ωB97M-V": 12.45, "PBE0-D3(BJ)": 12.39, "r²SCAN-D4": 12.41, "B2GP-PLYP-D3(BJ)": 12.36, "CCSD(T)": 12.4}, "agreement": "They agree on its sign, and span 0.09 eV (1% of ωB97M-V's).", "of_which_eV": {"zero-point": -0.02, "spin–orbit": -0.1}, "dissociation_energy_of_TaCl2Br⁺_into_these_in_ωB97M-V_eV": 4.99}, {"dissociative ionisation": "e⁻ + TaCl2Br → TaClBr + Cl⁺ + 2 e⁻", "eV": {"ωB97M-V": 17.78, "PBE0-D3(BJ)": 17.69, "r²SCAN-D4": 17.84, "B2GP-PLYP-D3(BJ)": 17.64, "CCSD(T)": 17.56}, "agreement": "They agree on its sign, and span 0.28 eV (2% of ωB97M-V's).", "of_which_eV": {"zero-point": -0.04, "spin–orbit": 0.04}, "dissociation_energy_of_TaCl2Br⁺_into_these_in_ωB97M-V_eV": 10.33}, {"dissociative attachment": "e⁻ + TaCl2Br → TaClBr⁻ + Cl", "eV": {"ωB97M-V": 3.07, "PBE0-D3(BJ)": 3.35, "r²SCAN-D4": 3.58, "B2GP-PLYP-D3(BJ)": 3.17, "CCSD(T)": 3.03}, "agreement": "They agree on its sign, and span 0.55 eV (18% of ωB97M-V's).", "of_which_eV": {"zero-point": -0.04, "spin–orbit": -0.06}, "dissociation_energy_of_TaCl2Br⁻_into_these_in_ωB97M-V_eV": 4.6}, {"dissociative attachment": "e⁻ + TaCl2Br → TaClBr + Cl⁻", "eV": {"ωB97M-V": 1.21, "PBE0-D3(BJ)": 1.2, "r²SCAN-D4": 1.24, "B2GP-PLYP-D3(BJ)": 1.25, "CCSD(T)": 1.14}, "agreement": "They agree on its sign, and span 0.11 eV (9% of ωB97M-V's).", "of_which_eV": {"zero-point": -0.04, "spin–orbit": 0.06}, "dissociation_energy_of_TaCl2Br⁻_into_these_in_ωB97M-V_eV": 2.74}, {"ion pair": "e⁻ + TaCl2Br → TaClBr⁺ + Cl⁻ + e⁻", "eV": {"ωB97M-V": 8.86, "PBE0-D3(BJ)": 8.87, "r²SCAN-D4": 8.84, "B2GP-PLYP-D3(BJ)": 8.85, "CCSD(T)": 8.88}, "agreement": "They agree on its sign, and span 0.04 eV (0% of ωB97M-V's).", "of_which_eV": {"zero-point": -0.02, "spin–orbit": -0.06}}]}, {"parts": [{"species": "TaCl2", "name": "tantalum dichloride", "spins": {"TaCl2": "quartet", "TaCl2⁺": "triplet", "TaCl2⁻": "triplet"}, "in_ωB97M-V_eV": {"adiabatic ionisation energy": 7.72, "adiabatic electron affinity": 1.7}}, {"species": "Br", "name": "bromine atom", "spins": {"Br": "doublet", "Br⁺": "triplet", "Br⁻": "singlet"}, "in_ωB97M-V_eV": {"adiabatic ionisation energy": 11.71, "adiabatic electron affinity": 3.23}}], "thresholds": [{"bond dissociation energy at 0 K": "TaCl2Br → TaCl2 + Br", "eV": {"ωB97M-V": 4.04, "PBE0-D3(BJ)": 4.06, "r²SCAN-D4": 4.16, "B2GP-PLYP-D3(BJ)": 4.12, "CCSD(T)": 3.98}, "agreement": "They agree on its sign, and span 0.18 eV (4% of ωB97M-V's).", "of_which_eV": {"zero-point": -0.03, "spin–orbit": -0.08}}, {"dissociative ionisation": "e⁻ + TaCl2Br → TaCl2⁺ + Br + 2 e⁻", "eV": {"ωB97M-V": 11.76, "PBE0-D3(BJ)": 11.82, "r²SCAN-D4": 11.85, "B2GP-PLYP-D3(BJ)": 11.83, "CCSD(T)": 11.81}, "agreement": "They agree on its sign, and span 0.09 eV (1% of ωB97M-V's).", "of_which_eV": {"zero-point": -0.02, "spin–orbit": -0.19}, "dissociation_energy_of_TaCl2Br⁺_into_these_in_ωB97M-V_eV": 4.3}, {"dissociative ionisation": "e⁻ + TaCl2Br → TaCl2 + Br⁺ + 2 e⁻", "eV": {"ωB97M-V": 15.75, "PBE0-D3(BJ)": 15.81, "r²SCAN-D4": 15.97, "B2GP-PLYP-D3(BJ)": 15.79, "CCSD(T)": 15.66}, "agreement": "They agree on its sign, and span 0.31 eV (2% of ωB97M-V's).", "of_which_eV": {"zero-point": -0.03, "spin–orbit": -0.13}, "dissociation_energy_of_TaCl2Br⁺_into_these_in_ωB97M-V_eV": 8.29}, {"dissociative attachment": "e⁻ + TaCl2Br → TaCl2⁻ + Br", "eV": {"ωB97M-V": 2.34, "PBE0-D3(BJ)": 2.72, "r²SCAN-D4": 2.96, "B2GP-PLYP-D3(BJ)": 2.56, "CCSD(T)": 2.37}, "agreement": "They agree on its sign, and span 0.62 eV (26% of ωB97M-V's).", "of_which_eV": {"zero-point": -0.03, "spin–orbit": -0.14}, "dissociation_energy_of_TaCl2Br⁻_into_these_in_ωB97M-V_eV": 3.87}, {"dissociative attachment": "e⁻ + TaCl2Br → TaCl2 + Br⁻", "eV": {"ωB97M-V": 0.81, "PBE0-D3(BJ)": 0.8, "r²SCAN-D4": 0.83, "B2GP-PLYP-D3(BJ)": 0.89, "CCSD(T)": 0.72}, "agreement": "They agree on its sign, and span 0.17 eV (21% of ωB97M-V's).", "of_which_eV": {"zero-point": -0.03, "spin–orbit": 0.07}, "dissociation_energy_of_TaCl2Br⁻_into_these_in_ωB97M-V_eV": 2.34}, {"ion pair": "e⁻ + TaCl2Br → TaCl2⁺ + Br⁻ + e⁻", "eV": {"ωB97M-V": 8.53, "PBE0-D3(BJ)": 8.56, "r²SCAN-D4": 8.52, "B2GP-PLYP-D3(BJ)": 8.59, "CCSD(T)": 8.55}, "agreement": "They agree on its sign, and span 0.07 eV (1% of ωB97M-V's).", "of_which_eV": {"zero-point": -0.02, "spin–orbit": -0.04}}]}], "notes": ["In ωB97M-V the lowest dissociative ionisation here is e⁻ + TaCl2Br → TaCl2⁺ + Br + 2 e⁻, at 11.76 eV. It's the lowest in the other methods too.", "In ωB97M-V the lowest dissociative attachment here is e⁻ + TaCl2Br → TaCl2 + Br⁻, at 0.81 eV. It's the lowest in the other methods too."]}, "structures": [{"species": "TaCl2Br", "spin": "triplet", "⟨S²⟩_in_ωB97M-V": 2.0, "spins_relaxed": ["singlet", "triplet"], "electronic_energies_of_other_low_spins_over_this_one_eV": {"singlet": {"ωB97M-V": -0.04, "PBE0-D3(BJ)": 0.08, "r²SCAN-D4": 0.01, "B2GP-PLYP-D3(BJ)": 0.0, "note": "This is a mixture of spins (⟨S²⟩ is 0.52 in ωB97M-V), so the pure singlet's gap may differ much."}}, "starts_relaxed": {"by the learned potential": 34, "by DFT": 10}, "in_ωB97X-D3(BJ)": {"parts": [{"part": "Ta", "count": 1, "Hirshfeld_charge_e": 0.45, "Hirshfeld_spin": 1.81}, {"part": "Cl", "count": 2, "distances_Å": {"Ta–Cl": 2.273}, "Hirshfeld_charge_e": -0.14, "Hirshfeld_spin": 0.04}, {"part": "Br", "count": 1, "distances_Å": {"Ta–Br": 2.439}, "Hirshfeld_charge_e": -0.17, "Hirshfeld_spin": 0.12}], "angles_degrees": {"Br–Ta–Cl": [114, 115], "Cl–Ta–Cl": [131]}, "zero_point_energy_eV": 0.079, "harmonic_wavenumbers_cm⁻¹": "45 63 88 276 396 402", "atoms_Å": "Ta 0.000 0.000 0.000; Cl 0.733 -2.147 0.154; Cl -1.989 0.854 -0.695; Br 1.648 1.669 0.667"}}, {"species": "TaCl2Br⁺", "spin": "doublet", "⟨S²⟩_in_ωB97M-V": 0.75, "spins_relaxed": ["doublet", "quartet"], "starts_relaxed": {"by the learned potential": 40, "by DFT": 10}, "in_ωB97X-D3(BJ)": {"parts": [{"part": "Ta", "count": 1, "Hirshfeld_charge_e": 0.78, "Hirshfeld_spin": 0.99}, {"part": "Cl", "count": 2, "distances_Å": {"Ta–Cl": 2.204}, "Hirshfeld_charge_e": 0.05, "Hirshfeld_spin": 0.0}, {"part": "Br", "count": 1, "distances_Å": {"Ta–Br": 2.34}, "Hirshfeld_charge_e": 0.12, "Hirshfeld_spin": 0.0}], "angles_degrees": {"Br–Ta–Cl": [120], "Cl–Ta–Cl": [120]}, "zero_point_energy_eV": 0.093, "harmonic_wavenumbers_cm⁻¹": "30 84 103 328 468 485", "atoms_Å": "Ta 0.000 0.000 0.000; Cl 0.500 -2.144 0.096; Cl -1.988 0.654 -0.689; Br 1.585 1.596 0.647"}}, {"species": "TaCl2Br⁻", "spin": "quartet", "⟨S²⟩_in_ωB97M-V": 3.76, "spins_relaxed": ["doublet", "quartet"], "electronic_energies_of_other_low_spins_over_this_one_eV": {"doublet": {"ωB97M-V": 0.15, "PBE0-D3(BJ)": 0.35, "r²SCAN-D4": 0.24, "B2GP-PLYP-D3(BJ)": 0.14}}, "starts_relaxed": {"by the learned potential": 40, "by DFT": 16}, "in_ωB97X-D3(BJ)": {"parts": [{"part": "Ta", "count": 1, "Hirshfeld_charge_e": 0.06, "Hirshfeld_spin": 2.66}, {"part": "Cl", "count": 2, "distances_Å": {"Ta–Cl": 2.382}, "Hirshfeld_charge_e": -0.35, "Hirshfeld_spin": 0.11}, {"part": "Br", "count": 1, "distances_Å": {"Ta–Br": 2.531}, "Hirshfeld_charge_e": -0.36, "Hirshfeld_spin": 0.12}], "angles_degrees": {"Br–Ta–Cl": [121], "Cl–Ta–Cl": [118]}, "zero_point_energy_eV": 0.065, "harmonic_wavenumbers_cm⁻¹": "39 54 71 225 326 332", "atoms_Å": "Ta 0.000 0.000 0.000; Cl 0.513 -2.326 0.070; Cl -2.170 0.657 -0.729; Br 1.714 1.733 0.682"}}], "notes_on_the_results": {"doubts": ["The methods disagree on the spin of TaCl2Br: the singlet is lower in ωB97M-V, by up to 0.04 eV. The relaxed TaCl2Br is taken as the triplet in every method.", "The methods disagree on the spin of TaClBr: the doublet is lower in ωB97M-V, by up to 0.02 eV. The relaxed TaClBr is taken as the quartet in every method.", "The methods disagree on the spin of TaClBr⁻: the singlet is lower in r²SCAN-D4, by up to 0.09 eV. The relaxed TaClBr⁻ is taken as the triplet in every method.", "The methods disagree on the spin of TaCl2: the doublet is lower in ωB97M-V, by up to 0.03 eV. The relaxed TaCl2 is taken as the quartet in every method.", "The methods disagree on the spin of TaCl2⁻: the singlet is lower in r²SCAN-D4, by up to 0.10 eV. The relaxed TaCl2⁻ is taken as the triplet in every method.", "In the reference determinant of B2GP-PLYP-D3(BJ), TaCl2Br⁻ at the neutral's structure is a mixture of spins (⟨S²⟩ is 1.22, against 0.75 for a pure doublet), which makes B2GP-PLYP-D3(BJ) less sure."]}, "run_times": ["search over shapes, conformers and spins, with the learned potential OrbMol-v2, 2 runs (3 to 4 atoms): 12 to 13 s each on 4 vCPUs (AMD EPYC).", "ωB97X-D3(BJ) relaxations of a neutral species, with its vibrations, and its single points in four functionals and with spin–orbit coupling, and its ions at that structure, its Hartree–Fock orbitals and its dipole in small fields, in PySCF (4 atoms): 1,102 s on 8 vCPUs (AMD EPYC).", "CCSD(T) in a quadruple-zeta basis, in PySCF, 6 runs (4 atoms): 301 to 1,101 s each on 16 vCPUs (AMD EPYC, Intel Xeon).", "search over the ions' shapes, conformers and spins, with the learned potential OrbMol-v2, 3 runs (3 to 4 atoms): 20 to 23 s each on 4 vCPUs (AMD EPYC, Intel Xeon).", "ωB97X-D3(BJ) relaxations of a cation, with its vibrations, and its single points in four functionals and with spin–orbit coupling, in PySCF (4 atoms): 354 s on 8 vCPUs (AMD EPYC).", "ωB97X-D3(BJ) relaxations of an anion, with its vibrations, and its single points in four functionals and with spin–orbit coupling, in PySCF (4 atoms): 873 s on 8 vCPUs (AMD EPYC).", "ωB97X-D3(BJ) relaxations of a neutral species, with its vibrations, and its single points in four functionals and with spin–orbit coupling, and its ions at that structure, its Hartree–Fock orbitals and its dipole in small fields, in PySCF, 4 runs (1 to 3 atoms): 18 to 575 s each on 4 vCPUs (AMD EPYC, Intel Xeon).", "CCSD(T) in a quadruple-zeta basis, in PySCF, 12 runs (3 atoms): 155 to 491 s each on 8 vCPUs (AMD EPYC, Intel Xeon).", "ωB97X-D3(BJ) relaxations of a cation, with its vibrations, and its single points in four functionals and with spin–orbit coupling, in PySCF, 4 runs (1 to 3 atoms): 14 to 661 s each on 4 vCPUs (AMD EPYC).", "ωB97X-D3(BJ) relaxations of an anion, with its vibrations, and its single points in four functionals and with spin–orbit coupling, in PySCF, 4 runs (1 to 3 atoms): 13 to 1,090 s each on 4 vCPUs (AMD EPYC).", "CCSD(T) in a quadruple-zeta basis, in PySCF, 6 runs (1 atoms): 6 to 16 s each on 4 vCPUs (AMD EPYC)."]}